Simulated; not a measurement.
{"material": "amorphous P₀.₈Al₀.₂O₁.₆₇N₀.₄₂ on GaN", "family": "amorphous insulators on GaN and silicon carbide", "design": {"channel": "GaN", "host": "P", "guest": "Al", "share": 0.2, "nitrogen": 0.2}, "what": "one periodic stack of amorphous P₀.₈Al₀.₂O₁.₆₇N₀.₄₂ and GaN(0001), with two interfaces", "formula": "Al8Ga120H18N138O74P32", "method": "Quenched from the melt with the learned potential PET-MAD, and partly relaxed in r²SCAN with the channel's inner planes held. The barriers use this stack's line-up, HSE06 edges for the channel, and dielectric-dependent PBE0 edges for the vibrating glass. The channel is two mirrored halves, whose backs are capped with hydrogen and face each other across a gap.", "check_against_measurements": {"summary": "Barriers for holes were compared with 18 photoemission values from three groups, mostly of simple oxides on GaN. A change of insulator within one group's values was 0.63 eV off, against 1.03 eV for predicting no change, but among the metal oxides alone it was hardly better than predicting no change. Barriers for electrons failed the same check (1.6 eV off, no better than no change), and oxynitrides, the interface's own dipole and the other properties are unchecked.", "properties": {"barrier for holes": {"bar": "missed, with an error in a change of 0.63 eV, where 0.5 was allowed and predicting no change gives 1.03", "least_change_taken_as_resolved": "0.65 eV"}}, "failed": {"barrier for electrons": "an error in a change of 1.63 eV, against a bar of 0.50 and 1.60 for predicting no change"}}, "known_limit": "Against 12 measured cases on GaN and SiC, ten of this method's conduction edges were within about 0.8 eV, as often high as low. MgO's was about 3 eV too low, and that of an oxide of Al and Ti 1.5 eV too high. So a change in the barrier for electrons between insulators was no better than predicting none.", "caveats": ["By our own rule, a cell is partly crystallised if its cations' strongest Bragg peak is over half a perfect crystal's. Glassy ones have 0.15 to 0.4 of it, and some lie between.", "The hybrid's gaps of these glasses can miss those of real films by about 2 eV either way. Silica's is 9.9 eV against a measured 8.9 (Afanas'ev and Stesmans, 2000), and MgO's barriers on GaN are 2.3 eV for holes and 0.1 for electrons, against a measured 1.2 and 2.8 (Supardan and colleagues, 2019)."], "quench_ps": 13.8, "partly_crystallised": false, "strongest_bragg_peak_of_the_cations": 0.216, "barriers_ev": {"electrons": null, "holes": null}, "r2scan_gap_at_one_k_point_ev": 0.012, "largest_force_left_ev_angstrom": 0.101, "structure_from_learned_potential": {"lattice_angstrom": [[9.567, 5.524, 0.0], [-9.567, 5.524, 0.0], [0.0, 0.0, 50.761]], "sites_fractional": [["Ga", 0.0051, 0.5022, 0.5495], ["Ga", 0.1773, 0.8432, 0.5556], ["Ga", 0.0048, 0.9957, 0.5527], ["Ga", 0.1646, 0.3357, 0.5531], ["Ga", 0.338, 0.6709, 0.5534], ["Ga", 0.3347, 0.1731, 0.5524], ["Ga", 0.5012, 0.5032, 0.5508], ["Ga", 0.6709, 0.8312, 0.5498], ["Ga", 0.5042, 0.9952, 0.5542], ["Ga", 0.6639, 0.3322, 0.5533], ["Ga", 0.8402, 0.6675, 0.551], ["Ga", 0.838, 0.1726, 0.5528], ["N", 0.1734, 0.6748, 0.5407], ["N", 0.3425, 0.0099, 0.5413], ["N", 0.1683, 0.1688, 0.5406], ["N", 0.3334, 0.5019, 0.5405], ["N", 0.5028, 0.8328, 0.5386], ["N", 0.5004, 0.3351, 0.5397], ["N", 0.6713, 0.6648, 0.5381], ["N", 0.8395, 0.003, 0.5414], ["N", 0.6668, 0.167, 0.5414], ["N", 0.8319, 0.4957, 0.5403], ["N", 0.0078, 0.8311, 0.5393], ["N", 0.0019, 0.3339, 0.5378], ["Ga", 0.1686, 0.6691, 0.5019], ["Ga", 0.3345, 0.001, 0.5022], ["Ga", 0.167, 0.1674, 0.5017], ["Ga", 0.3328, 0.5005, 0.5017], ["Ga", 0.4996, 0.8332, 0.501], ["Ga", 0.5, 0.3332, 0.5012], ["Ga", 0.6672, 0.6662, 0.5005], ["Ga", 0.8349, 0.0011, 0.5018], ["Ga", 0.6663, 0.1664, 0.5022], ["Ga", 0.8325, 0.499, 0.5014], ["Ga", 0.0018, 0.8329, 0.5013], ["Ga", 0.0004, 0.3329, 0.5006], ["N", 0.0, 0.5, 0.489], ["N", 0.1667, 0.8333, 0.489], ["N", 0.0, 0.0, 0.489], ["N", 0.1667, 0.3333, 0.489], ["N", 0.3333, 0.6667, 0.489], ["N", 0.3333, 0.1667, 0.489], ["N", 0.5, 0.5, 0.489], ["N", 0.6667, 0.8333, 0.489], ["N", 0.5, 0.0, 0.489], ["N", 0.6667, 0.3333, 0.489], ["N", 0.8333, 0.6667, 0.489], ["N", 0.8333, 0.1667, 0.489], ["Ga", 0.0, 0.5, 0.4504], ["Ga", 0.1667, 0.8333, 0.4504], ["Ga", 0.0, 0.0, 0.4504], ["Ga", 0.1667, 0.3333, 0.4504], ["Ga", 0.3333, 0.6667, 0.4504], ["Ga", 0.3333, 0.1667, 0.4504], ["Ga", 0.5, 0.5, 0.4504], ["Ga", 0.6667, 0.8333, 0.4504], ["Ga", 0.5, 0.0, 0.4504], ["Ga", 0.6667, 0.3333, 0.4504], ["Ga", 0.8333, 0.6667, 0.4504], ["Ga", 0.8333, 0.1667, 0.4504], ["N", 0.1667, 0.6667, 0.4378], ["N", 0.3333, 1.0, 0.4378], ["N", 0.1667, 0.1667, 0.4378], ["N", 0.3333, 0.5, 0.4378], ["N", 0.5, 0.8333, 0.4378], ["N", 0.5, 0.3333, 0.4378], ["N", 0.6667, 0.6667, 0.4378], ["N", 0.8333, 1.0, 0.4378], ["N", 0.6667, 0.1667, 0.4378], ["N", 0.8333, 0.5, 0.4378], ["N", 0.0, 0.8333, 0.4378], ["N", 1.0, 0.3333, 0.4378], ["Ga", 0.1667, 0.6667, 0.3992], ["Ga", 0.3333, 1.0, 0.3992], ["Ga", 0.1667, 0.1667, 0.3992], ["Ga", 0.3333, 0.5, 0.3992], ["Ga", 0.5, 0.8333, 0.3992], ["Ga", 0.5, 0.3333, 0.3992], ["Ga", 0.6667, 0.6667, 0.3992], ["Ga", 0.8333, 1.0, 0.3992], ["Ga", 0.6667, 0.1667, 0.3992], ["Ga", 0.8333, 0.5, 0.3992], ["Ga", 0.0, 0.8333, 0.3992], ["Ga", 1.0, 0.3333, 0.3992], ["N", 0.0, 0.5, 0.3866], ["N", 0.1667, 0.8333, 0.3866], ["N", 0.0, 0.0, 0.3866], ["N", 0.1667, 0.3333, 0.3866], ["N", 0.3333, 0.6667, 0.3866], ["N", 0.3333, 0.1667, 0.3866], ["N", 0.5, 0.5, 0.3866], ["N", 0.6667, 0.8333, 0.3866], ["N", 0.5, 0.0, 0.3866], ["N", 0.6667, 0.3333, 0.3866], ["N", 0.8333, 0.6667, 0.3866], ["N", 0.8333, 0.1667, 0.3866], ["Ga", 0.0, 0.5, 0.3481], ["Ga", 0.1667, 0.8333, 0.3481], ["Ga", 0.0, 0.0, 0.3481], ["Ga", 0.1667, 0.3333, 0.3481], ["Ga", 0.3333, 0.6667, 0.3481], ["Ga", 0.3333, 0.1667, 0.3481], ["Ga", 0.5, 0.5, 0.3481], ["Ga", 0.6667, 0.8333, 0.3481], ["Ga", 0.5, 0.0, 0.3481], ["Ga", 0.6667, 0.3333, 0.3481], ["Ga", 0.8333, 0.6667, 0.3481], ["Ga", 0.8333, 0.1667, 0.3481], ["N", 0.1667, 0.6667, 0.3355], ["N", 0.3333, 1.0, 0.3355], ["N", 0.1667, 0.1667, 0.3355], ["N", 0.3333, 0.5, 0.3355], ["N", 0.5, 0.8333, 0.3355], ["N", 0.5, 0.3333, 0.3355], ["N", 0.6667, 0.6667, 0.3355], ["N", 0.8333, 1.0, 0.3355], ["N", 0.6667, 0.1667, 0.3355], ["N", 0.8333, 0.5, 0.3355], ["N", 0.0, 0.8333, 0.3355], ["N", 1.0, 0.3333, 0.3355], ["H", 0.3333, 1.0, 0.3154], ["H", 0.1667, 0.1667, 0.3154], ["H", 0.3333, 0.5, 0.3154], ["H", 0.5, 0.8333, 0.3154], ["H", 0.6667, 0.6667, 0.3154], ["H", 0.6667, 0.1667, 0.3154], ["H", 0.8333, 0.5, 0.3154], ["H", 0.0, 0.8333, 0.3154], ["H", 1.0, 0.3333, 0.3154], ["Ga", 0.993, 0.4945, 0.9983], ["Ga", 0.1615, 0.833, 0.0017], ["Ga", 0.9938, 0.9939, 0.0017], ["Ga", 0.1757, 0.3309, 0.9998], ["Ga", 0.3331, 0.6687, 0.001], ["Ga", 0.3249, 0.174, 0.9993], ["Ga", 0.4812, 0.4867, 0.9956], ["Ga", 0.66, 0.8308, 0.0025], ["Ga", 0.4995, 0.9991, 0.9996], ["Ga", 0.6594, 0.3317, 0.9985], ["Ga", 0.8251, 0.6657, 0.0025], ["Ga", 0.8312, 0.1672, 0.9995], ["N", 0.1608, 0.6634, 0.0111], ["N", 0.3327, 0.003, 0.0113], ["N", 0.1562, 0.1578, 0.0146], ["N", 0.3312, 0.5053, 0.0135], ["N", 0.4961, 0.8351, 0.0143], ["N", 0.4984, 0.3326, 0.0123], ["N", 0.6548, 0.66, 0.0135], ["N", 0.8294, 0.9999, 0.0122], ["N", 0.6641, 0.1659, 0.0125], ["N", 0.8298, 0.4988, 0.0123], ["N", 0.9941, 0.8293, 0.0145], ["N", 0.0042, 0.3324, 0.0112], ["Ga", 0.1656, 0.6654, 0.0506], ["Ga", 0.3343, 0.0016, 0.0504], ["Ga", 0.1661, 0.1659, 0.0518], ["Ga", 0.3346, 0.5008, 0.051], ["Ga", 0.4994, 0.8338, 0.0518], ["Ga", 0.5005, 0.3343, 0.0504], ["Ga", 0.6637, 0.6645, 0.0511], ["Ga", 0.8333, 0.0006, 0.0511], ["Ga", 0.666, 0.1667, 0.0507], ["Ga", 0.8327, 0.4993, 0.0507], ["Ga", 0.9992, 0.833, 0.052], ["Ga", 0.0016, 0.3334, 0.0502], ["N", 0.0, 0.5, 0.0638], ["N", 0.1667, 0.8333, 0.0638], ["N", 0.0, 0.0, 0.0638], ["N", 0.1667, 0.3333, 0.0638], ["N", 0.3333, 0.6667, 0.0638], ["N", 0.3333, 0.1667, 0.0638], ["N", 0.5, 0.5, 0.0638], ["N", 0.6667, 0.8333, 0.0638], ["N", 0.5, 0.0, 0.0638], ["N", 0.6667, 0.3333, 0.0638], ["N", 0.8333, 0.6667, 0.0638], ["N", 0.8333, 0.1667, 0.0638], ["Ga", 0.0, 0.5, 0.1023], ["Ga", 0.1667, 0.8333, 0.1023], ["Ga", 0.0, 0.0, 0.1023], ["Ga", 0.1667, 0.3333, 0.1023], ["Ga", 0.3333, 0.6667, 0.1023], ["Ga", 0.3333, 0.1667, 0.1023], ["Ga", 0.5, 0.5, 0.1023], ["Ga", 0.6667, 0.8333, 0.1023], ["Ga", 0.5, 0.0, 0.1023], ["Ga", 0.6667, 0.3333, 0.1023], ["Ga", 0.8333, 0.6667, 0.1023], ["Ga", 0.8333, 0.1667, 0.1023], ["N", 0.1667, 0.6667, 0.1149], ["N", 0.3333, 1.0, 0.1149], ["N", 0.1667, 0.1667, 0.1149], ["N", 0.3333, 0.5, 0.1149], ["N", 0.5, 0.8333, 0.1149], ["N", 0.5, 0.3333, 0.1149], ["N", 0.6667, 0.6667, 0.1149], ["N", 0.8333, 1.0, 0.1149], ["N", 0.6667, 0.1667, 0.1149], ["N", 0.8333, 0.5, 0.1149], ["N", 0.0, 0.8333, 0.1149], ["N", 1.0, 0.3333, 0.1149], ["Ga", 0.1667, 0.6667, 0.1535], ["Ga", 0.3333, 1.0, 0.1535], ["Ga", 0.1667, 0.1667, 0.1535], ["Ga", 0.3333, 0.5, 0.1535], ["Ga", 0.5, 0.8333, 0.1535], ["Ga", 0.5, 0.3333, 0.1535], ["Ga", 0.6667, 0.6667, 0.1535], ["Ga", 0.8333, 1.0, 0.1535], ["Ga", 0.6667, 0.1667, 0.1535], ["Ga", 0.8333, 0.5, 0.1535], ["Ga", 0.0, 0.8333, 0.1535], ["Ga", 1.0, 0.3333, 0.1535], ["N", 0.0, 0.5, 0.1661], ["N", 0.1667, 0.8333, 0.1661], ["N", 0.0, 0.0, 0.1661], ["N", 0.1667, 0.3333, 0.1661], ["N", 0.3333, 0.6667, 0.1661], ["N", 0.3333, 0.1667, 0.1661], ["N", 0.5, 0.5, 0.1661], ["N", 0.6667, 0.8333, 0.1661], ["N", 0.5, 0.0, 0.1661], ["N", 0.6667, 0.3333, 0.1661], ["N", 0.8333, 0.6667, 0.1661], ["N", 0.8333, 0.1667, 0.1661], ["Ga", 0.0, 0.5, 0.2047], ["Ga", 0.1667, 0.8333, 0.2047], ["Ga", 0.0, 0.0, 0.2047], ["Ga", 0.1667, 0.3333, 0.2047], ["Ga", 0.3333, 0.6667, 0.2047], ["Ga", 0.3333, 0.1667, 0.2047], ["Ga", 0.5, 0.5, 0.2047], ["Ga", 0.6667, 0.8333, 0.2047], ["Ga", 0.5, 0.0, 0.2047], ["Ga", 0.6667, 0.3333, 0.2047], ["Ga", 0.8333, 0.6667, 0.2047], ["Ga", 0.8333, 0.1667, 0.2047], ["N", 0.1667, 0.6667, 0.2173], ["N", 0.3333, 1.0, 0.2173], ["N", 0.1667, 0.1667, 0.2173], ["N", 0.3333, 0.5, 0.2173], ["N", 0.5, 0.8333, 0.2173], ["N", 0.5, 0.3333, 0.2173], ["N", 0.6667, 0.6667, 0.2173], ["N", 0.8333, 1.0, 0.2173], ["N", 0.6667, 0.1667, 0.2173], ["N", 0.8333, 0.5, 0.2173], ["N", 0.0, 0.8333, 0.2173], ["N", 1.0, 0.3333, 0.2173], ["H", 0.3333, 1.0, 0.2374], ["H", 0.1667, 0.1667, 0.2374], ["H", 0.3333, 0.5, 0.2374], ["H", 0.5, 0.8333, 0.2374], ["H", 0.6667, 0.6667, 0.2374], ["H", 0.6667, 0.1667, 0.2374], ["H", 0.8333, 0.5, 0.2374], ["H", 0.0, 0.8333, 0.2374], ["H", 1.0, 0.3333, 0.2374], ["O", 0.3882, 0.7029, 0.5893], ["O", 0.9892, 0.7168, 0.9013], ["O", 0.5953, 0.1385, 0.7107], ["P", 0.8643, 0.6825, 0.6192], ["O", 0.5973, 0.8896, 0.8717], ["P", 0.8103, 0.3206, 0.9533], ["O", 0.6504, 0.8799, 0.8063], ["O", 0.7096, 0.7039, 0.7845], ["O", 0.9669, 0.7811, 0.7765], ["O", 0.1065, 0.5381, 0.8432], ["P", 0.8576, 0.4373, 0.6842], ["O", 0.0496, 0.0941, 0.622], ["N", 0.8922, 0.4745, 0.7147], ["O", 0.1242, 0.1131, 0.838], ["O", 0.936, 0.6362, 0.8549], ["O", 0.8226, 0.1941, 0.9637], ["O", 0.2706, 0.0974, 0.9607], ["P", 0.3, 0.2628, 0.9469], ["N", 0.4581, 0.3593, 0.6799], ["P", 0.2576, 0.8835, 0.618], ["P", 0.3177, 0.5911, 0.6683], ["O", 0.6082, 0.3074, 0.8478], ["P", 0.4092, 0.4332, 0.8384], ["P", 0.4778, 0.2546, 0.8673], ["O", 0.0639, 0.9618, 0.5844], ["O", 0.3699, 0.6917, 0.9648], ["O", 0.3172, 0.6599, 0.8734], ["O", 0.828, 0.5941, 0.809], ["Al", 0.9587, 0.9701, 0.8419], ["P", 0.4078, 0.4037, 0.6545], ["O", 0.9946, 0.3778, 0.6266], ["O", 0.0914, 0.6798, 0.8029], ["O", 0.1457, 0.7357, 0.625], ["O", 0.349, 0.6757, 0.8246], ["N", 0.811, 0.6682, 0.5874], ["P", 0.6591, 0.6178, 0.9022], ["O", 0.1137, 0.9473, 0.9236], ["N", 0.7749, 0.3066, 0.9219], ["O", 0.8888, 0.5656, 0.6261], ["O", 0.8124, 0.343, 0.8741], ["O", 0.2461, 0.8046, 0.921], ["P", 0.0025, 0.3534, 0.5977], ["N", 0.5275, 0.5067, 0.5893], ["N", 0.3124, 0.3334, 0.9754], ["O", 0.7604, 0.9204, 0.7587], ["N", 0.6443, 0.8217, 0.9643], ["O", 0.6325, 0.0254, 0.6688], ["P", 0.0687, 0.9687, 0.616], ["P", 0.4992, 0.8201, 0.953], ["O", 0.4398, 0.5574, 0.6542], ["O", 0.3505, 0.1279, 0.8549], ["P", 0.3433, 0.9988, 0.7879], ["O", 0.5646, 0.2014, 0.6631], ["O", 0.9906, 0.5176, 0.6687], ["P", 0.6467, 0.1507, 0.684], ["N", 0.6506, 0.785, 0.5869], ["O", 0.4463, 0.377, 0.8674], ["O", 0.0141, 0.9919, 0.9651], ["P", 0.6624, 0.8249, 0.7782], ["O", 0.9879, 0.8803, 0.8676], ["O", 0.659, 0.4905, 0.9115], ["P", 0.0834, 0.733, 0.7755], ["Al", 0.6037, 0.3218, 0.9261], ["N", 0.9503, 0.833, 0.6294], ["P", 0.1238, 0.9621, 0.9533], ["N", 0.6709, 0.323, 0.9621], ["O", 0.7667, 0.1131, 0.8923], ["O", 0.5276, 0.6167, 0.8943], ["O", 0.8365, 0.3764, 0.8262], ["O", 0.5565, 0.8228, 0.6278], ["O", 0.0219, 0.4915, 0.585], ["P", 0.5827, 0.3514, 0.6656], ["O", 0.2625, 0.316, 0.6432], ["O", 0.3494, 0.2532, 0.5929], ["O", 0.6035, 0.3131, 0.59], ["P", 0.2662, 0.1445, 0.8267], ["P", 0.7372, 0.2792, 0.8466], ["Al", 0.9647, 0.5627, 0.8259], ["P", 0.8562, 0.2795, 0.8983], ["O", 0.2208, 0.8704, 0.7694], ["N", 0.681, 0.1195, 0.8455], ["O", 0.2535, 0.4931, 0.6901], ["O", 0.1291, 0.8401, 0.9662], ["O", 0.2763, 0.4488, 0.8479], ["N", 0.2198, 0.0012, 0.6241], ["O", 0.9476, 0.4544, 0.9626], ["P", 0.5058, 0.3584, 0.6022], ["O", 0.7008, 0.6486, 0.627], ["O", 0.1831, 0.2348, 0.9299], ["O", 0.4049, 0.9189, 0.8024], ["N", 0.3577, 0.3041, 0.8199], ["O", 0.5696, 0.9639, 0.5867], ["O", 0.4998, 0.8101, 0.9232], ["P", 0.1741, 0.8546, 0.9034], ["O", 0.7647, 0.6809, 0.8791], ["O", 0.8919, 0.8459, 0.8175], ["O", 0.0048, 0.3316, 0.9011], ["O", 0.3942, 0.9263, 0.6325], ["Al", 0.4638, 0.801, 0.8025], ["N", 0.5185, 0.376, 0.634], ["P", 0.6843, 0.704, 0.9553], ["O", 0.8059, 0.273, 0.6801], ["Al", 0.493, 0.8837, 0.6535], ["O", 0.4394, 0.1164, 0.7716], ["O", 0.8631, 0.2266, 0.5877], ["O", 0.8177, 0.7231, 0.9679], ["Al", 0.194, 0.2514, 0.6125], ["O", 0.5018, 0.7361, 0.7731], ["O", 0.5622, 0.5591, 0.9608], ["P", 0.2589, 0.5844, 0.8468], ["P", 0.5321, 0.8209, 0.5987], ["O", 0.8427, 0.0176, 0.855], ["O", 0.5094, 0.9555, 0.9635], ["O", 0.723, 0.7313, 0.9251], ["P", 0.7207, 0.0321, 0.8644], ["O", 0.4414, 0.303, 0.9361], ["N", 0.1347, 0.3347, 0.5895], ["O", 0.2317, 0.5816, 0.6441], ["O", 0.2793, 0.8786, 0.587], ["Al", 0.0608, 0.5601, 0.6371], ["P", 0.0242, 0.6118, 0.7241], ["P", 0.8449, 0.7272, 0.7977], ["O", 0.5174, 0.2255, 0.8939], ["N", 0.2487, 0.0247, 0.8088], ["Al", 0.4755, 0.7464, 0.8904], ["O", 0.5307, 0.5701, 0.8331], ["P", 0.9277, 0.7291, 0.8751], ["P", 0.665, 0.6551, 0.5973], ["N", 0.7333, 0.46, 0.6741], ["O", 0.1224, 0.7316, 0.7084], ["O", 0.4114, 0.7468, 0.6753], ["N", 0.039, 0.6144, 0.755]]}, "structure_after_r2scan": {"lattice_angstrom": [[9.567, 5.524, 0.0], [-9.567, 5.524, 0.0], [0.0, 0.0, 50.761]], "sites_fractional": [["Ga", 0.0018, 0.5012, 0.5494], ["Ga", 0.1738, 0.8397, 0.5552], ["Ga", 0.002, 0.9944, 0.5528], ["Ga", 0.1608, 0.335, 0.5534], ["Ga", 0.335, 0.6693, 0.5532], ["Ga", 0.3318, 0.1718, 0.5526], ["Ga", 0.4983, 0.5016, 0.551], ["Ga", 0.6681, 0.8299, 0.5502], ["Ga", 0.5026, 0.9943, 0.554], ["Ga", 0.6604, 0.3308, 0.5539], ["Ga", 0.8371, 0.6666, 0.5518], ["Ga", 0.8353, 0.172, 0.5528], ["N", 0.171, 0.6726, 0.5404], ["N", 0.3398, 0.0078, 0.5416], ["N", 0.1653, 0.1677, 0.5409], ["N", 0.3308, 0.5004, 0.5405], ["N", 0.5009, 0.8317, 0.5385], ["N", 0.4977, 0.3339, 0.5397], ["N", 0.6689, 0.6639, 0.5383], ["N", 0.8367, 0.0021, 0.5415], ["N", 0.6642, 0.1665, 0.5414], ["N", 0.8285, 0.495, 0.5405], ["N", 0.0049, 0.8296, 0.5394], ["N", 0.9992, 0.3331, 0.5378], ["Ga", 0.1683, 0.6687, 0.5019], ["Ga", 0.3343, 0.001, 0.5023], ["Ga", 0.1666, 0.1673, 0.5019], ["Ga", 0.3324, 0.5003, 0.5018], ["Ga", 0.4995, 0.833, 0.501], ["Ga", 0.4998, 0.3332, 0.5013], ["Ga", 0.6671, 0.6661, 0.5007], ["Ga", 0.8344, 0.001, 0.502], ["Ga", 0.666, 0.1666, 0.5023], ["Ga", 0.8318, 0.499, 0.5017], ["Ga", 0.0012, 0.8324, 0.5015], ["Ga", 0.0002, 0.3329, 0.5006], ["N", 0.0, 0.5, 0.489], ["N", 0.1667, 0.8333, 0.489], ["N", 0.0, 0.0, 0.489], ["N", 0.1667, 0.3333, 0.489], ["N", 0.3333, 0.6667, 0.489], ["N", 0.3333, 0.1667, 0.489], ["N", 0.5, 0.5, 0.489], ["N", 0.6667, 0.8333, 0.489], ["N", 0.5, 0.0, 0.489], ["N", 0.6667, 0.3333, 0.489], ["N", 0.8333, 0.6667, 0.489], ["N", 0.8333, 0.1667, 0.489], ["Ga", 0.0, 0.5, 0.4504], ["Ga", 0.1667, 0.8333, 0.4504], ["Ga", 0.0, 0.0, 0.4504], ["Ga", 0.1667, 0.3333, 0.4504], ["Ga", 0.3333, 0.6667, 0.4504], ["Ga", 0.3333, 0.1667, 0.4504], ["Ga", 0.5, 0.5, 0.4504], ["Ga", 0.6667, 0.8333, 0.4504], ["Ga", 0.5, 0.0, 0.4504], ["Ga", 0.6667, 0.3333, 0.4504], ["Ga", 0.8333, 0.6667, 0.4504], ["Ga", 0.8333, 0.1667, 0.4504], ["N", 0.1667, 0.6667, 0.4378], ["N", 0.3333, 1.0, 0.4378], ["N", 0.1667, 0.1667, 0.4378], ["N", 0.3333, 0.5, 0.4378], ["N", 0.5, 0.8333, 0.4378], ["N", 0.5, 0.3333, 0.4378], ["N", 0.6667, 0.6667, 0.4378], ["N", 0.8333, 1.0, 0.4378], ["N", 0.6667, 0.1667, 0.4378], ["N", 0.8333, 0.5, 0.4378], ["N", 0.0, 0.8333, 0.4378], ["N", 1.0, 0.3333, 0.4378], ["Ga", 0.1667, 0.6667, 0.3992], ["Ga", 0.3333, 1.0, 0.3992], ["Ga", 0.1667, 0.1667, 0.3992], ["Ga", 0.3333, 0.5, 0.3992], ["Ga", 0.5, 0.8333, 0.3992], ["Ga", 0.5, 0.3333, 0.3992], ["Ga", 0.6667, 0.6667, 0.3992], ["Ga", 0.8333, 1.0, 0.3992], ["Ga", 0.6667, 0.1667, 0.3992], ["Ga", 0.8333, 0.5, 0.3992], ["Ga", 0.0, 0.8333, 0.3992], ["Ga", 1.0, 0.3333, 0.3992], ["N", 0.0, 0.5, 0.3866], ["N", 0.1667, 0.8333, 0.3866], ["N", 0.0, 0.0, 0.3866], ["N", 0.1667, 0.3333, 0.3866], ["N", 0.3333, 0.6667, 0.3866], ["N", 0.3333, 0.1667, 0.3866], ["N", 0.5, 0.5, 0.3866], ["N", 0.6667, 0.8333, 0.3866], ["N", 0.5, 0.0, 0.3866], ["N", 0.6667, 0.3333, 0.3866], ["N", 0.8333, 0.6667, 0.3866], ["N", 0.8333, 0.1667, 0.3866], ["Ga", 0.0, 0.5, 0.3481], ["Ga", 0.1667, 0.8333, 0.3481], ["Ga", 0.0, 0.0, 0.3481], ["Ga", 0.1667, 0.3333, 0.3481], ["Ga", 0.3333, 0.6667, 0.3481], ["Ga", 0.3333, 0.1667, 0.3481], ["Ga", 0.5, 0.5, 0.3481], ["Ga", 0.6667, 0.8333, 0.3481], ["Ga", 0.5, 0.0, 0.3481], ["Ga", 0.6667, 0.3333, 0.3481], ["Ga", 0.8333, 0.6667, 0.3481], ["Ga", 0.8333, 0.1667, 0.3481], ["N", 0.1667, 0.6667, 0.3355], ["N", 0.3333, 1.0, 0.3355], ["N", 0.1667, 0.1667, 0.3355], ["N", 0.3333, 0.5, 0.3355], ["N", 0.5, 0.8333, 0.3355], ["N", 0.5, 0.3333, 0.3355], ["N", 0.6667, 0.6667, 0.3355], ["N", 0.8333, 1.0, 0.3355], ["N", 0.6667, 0.1667, 0.3355], ["N", 0.8333, 0.5, 0.3355], ["N", 0.0, 0.8333, 0.3355], ["N", 1.0, 0.3333, 0.3355], ["H", 0.3333, 1.0, 0.3154], ["H", 0.1667, 0.1667, 0.3154], ["H", 0.3333, 0.5, 0.3154], ["H", 0.5, 0.8333, 0.3154], ["H", 0.6667, 0.6667, 0.3154], ["H", 0.6667, 0.1667, 0.3154], ["H", 0.8333, 0.5, 0.3154], ["H", 0.0, 0.8333, 0.3154], ["H", 1.0, 0.3333, 0.3154], ["Ga", 0.9944, 0.495, 0.9988], ["Ga", 0.1633, 0.8313, 0.0026], ["Ga", 0.9984, 0.9973, 0.0015], ["Ga", 0.1794, 0.3356, 0.9991], ["Ga", 0.3359, 0.6693, 0.001], ["Ga", 0.3287, 0.1655, 0.0003], ["Ga", 0.4813, 0.4881, 0.9947], ["Ga", 0.6635, 0.8318, 0.0026], ["Ga", 0.5026, 0.9987, 0.9998], ["Ga", 0.6604, 0.333, 0.9983], ["Ga", 0.8282, 0.6677, 0.0029], ["Ga", 0.8334, 0.1693, 0.9995], ["N", 0.163, 0.6627, 0.0113], ["N", 0.3353, 0.9992, 0.0123], ["N", 0.1635, 0.1628, 0.0136], ["N", 0.3342, 0.5067, 0.0137], ["N", 0.4995, 0.8354, 0.0143], ["N", 0.4962, 0.3322, 0.0114], ["N", 0.6569, 0.6604, 0.0133], ["N", 0.8334, 0.0021, 0.012], ["N", 0.6657, 0.1672, 0.0124], ["N", 0.8308, 0.4997, 0.0123], ["N", 0.9977, 0.8323, 0.0146], ["N", 0.0064, 0.3333, 0.0112], ["Ga", 0.166, 0.665, 0.0508], ["Ga", 0.3349, 0.0009, 0.051], ["Ga", 0.1667, 0.1669, 0.0515], ["Ga", 0.3348, 0.501, 0.0511], ["Ga", 0.4997, 0.8337, 0.0519], ["Ga", 0.5002, 0.3347, 0.0502], ["Ga", 0.6637, 0.6644, 0.051], ["Ga", 0.8337, 0.001, 0.0511], ["Ga", 0.6662, 0.1668, 0.0507], ["Ga", 0.8327, 0.4995, 0.0508], ["Ga", 0.9994, 0.8333, 0.0522], ["Ga", 0.0021, 0.3335, 0.0503], ["N", 0.0, 0.5, 0.0638], ["N", 0.1667, 0.8333, 0.0638], ["N", 0.0, 0.0, 0.0638], ["N", 0.1667, 0.3333, 0.0638], ["N", 0.3333, 0.6667, 0.0638], ["N", 0.3333, 0.1667, 0.0638], ["N", 0.5, 0.5, 0.0638], ["N", 0.6667, 0.8333, 0.0638], ["N", 0.5, 0.0, 0.0638], ["N", 0.6667, 0.3333, 0.0638], ["N", 0.8333, 0.6667, 0.0638], ["N", 0.8333, 0.1667, 0.0638], ["Ga", 0.0, 0.5, 0.1023], ["Ga", 0.1667, 0.8333, 0.1023], ["Ga", 0.0, 0.0, 0.1023], ["Ga", 0.1667, 0.3333, 0.1023], ["Ga", 0.3333, 0.6667, 0.1023], ["Ga", 0.3333, 0.1667, 0.1023], ["Ga", 0.5, 0.5, 0.1023], ["Ga", 0.6667, 0.8333, 0.1023], ["Ga", 0.5, 0.0, 0.1023], ["Ga", 0.6667, 0.3333, 0.1023], ["Ga", 0.8333, 0.6667, 0.1023], ["Ga", 0.8333, 0.1667, 0.1023], ["N", 0.1667, 0.6667, 0.1149], ["N", 0.3333, 1.0, 0.1149], ["N", 0.1667, 0.1667, 0.1149], ["N", 0.3333, 0.5, 0.1149], ["N", 0.5, 0.8333, 0.1149], ["N", 0.5, 0.3333, 0.1149], ["N", 0.6667, 0.6667, 0.1149], ["N", 0.8333, 1.0, 0.1149], ["N", 0.6667, 0.1667, 0.1149], ["N", 0.8333, 0.5, 0.1149], ["N", 0.0, 0.8333, 0.1149], ["N", 1.0, 0.3333, 0.1149], ["Ga", 0.1667, 0.6667, 0.1535], ["Ga", 0.3333, 1.0, 0.1535], ["Ga", 0.1667, 0.1667, 0.1535], ["Ga", 0.3333, 0.5, 0.1535], ["Ga", 0.5, 0.8333, 0.1535], ["Ga", 0.5, 0.3333, 0.1535], ["Ga", 0.6667, 0.6667, 0.1535], ["Ga", 0.8333, 1.0, 0.1535], ["Ga", 0.6667, 0.1667, 0.1535], ["Ga", 0.8333, 0.5, 0.1535], ["Ga", 0.0, 0.8333, 0.1535], ["Ga", 1.0, 0.3333, 0.1535], ["N", 0.0, 0.5, 0.1661], ["N", 0.1667, 0.8333, 0.1661], ["N", 0.0, 0.0, 0.1661], ["N", 0.1667, 0.3333, 0.1661], ["N", 0.3333, 0.6667, 0.1661], ["N", 0.3333, 0.1667, 0.1661], ["N", 0.5, 0.5, 0.1661], ["N", 0.6667, 0.8333, 0.1661], ["N", 0.5, 0.0, 0.1661], ["N", 0.6667, 0.3333, 0.1661], ["N", 0.8333, 0.6667, 0.1661], ["N", 0.8333, 0.1667, 0.1661], ["Ga", 0.0, 0.5, 0.2047], ["Ga", 0.1667, 0.8333, 0.2047], ["Ga", 0.0, 0.0, 0.2047], ["Ga", 0.1667, 0.3333, 0.2047], ["Ga", 0.3333, 0.6667, 0.2047], ["Ga", 0.3333, 0.1667, 0.2047], ["Ga", 0.5, 0.5, 0.2047], ["Ga", 0.6667, 0.8333, 0.2047], ["Ga", 0.5, 0.0, 0.2047], ["Ga", 0.6667, 0.3333, 0.2047], ["Ga", 0.8333, 0.6667, 0.2047], ["Ga", 0.8333, 0.1667, 0.2047], ["N", 0.1667, 0.6667, 0.2173], ["N", 0.3333, 1.0, 0.2173], ["N", 0.1667, 0.1667, 0.2173], ["N", 0.3333, 0.5, 0.2173], ["N", 0.5, 0.8333, 0.2173], ["N", 0.5, 0.3333, 0.2173], ["N", 0.6667, 0.6667, 0.2173], ["N", 0.8333, 1.0, 0.2173], ["N", 0.6667, 0.1667, 0.2173], ["N", 0.8333, 0.5, 0.2173], ["N", 0.0, 0.8333, 0.2173], ["N", 1.0, 0.3333, 0.2173], ["H", 0.3333, 1.0, 0.2374], ["H", 0.1667, 0.1667, 0.2374], ["H", 0.3333, 0.5, 0.2374], ["H", 0.5, 0.8333, 0.2374], ["H", 0.6667, 0.6667, 0.2374], ["H", 0.6667, 0.1667, 0.2374], ["H", 0.8333, 0.5, 0.2374], ["H", 0.0, 0.8333, 0.2374], ["H", 1.0, 0.3333, 0.2374], ["O", 0.3802, 0.6992, 0.5892], ["O", 0.0087, 0.7309, 0.9034], ["O", 0.5605, 0.1057, 0.7109], ["P", 0.8519, 0.678, 0.6206], ["O", 0.6167, 0.9025, 0.8726], ["P", 0.8132, 0.3254, 0.9535], ["O", 0.668, 0.8908, 0.809], ["O", 0.7284, 0.7157, 0.787], ["O", 0.9842, 0.7967, 0.7796], ["O", 0.1264, 0.5455, 0.8432], ["P", 0.8364, 0.4292, 0.6867], ["O", 0.0403, 0.0912, 0.622], ["N", 0.8695, 0.4713, 0.7172], ["O", 0.1455, 0.1237, 0.8379], ["O", 0.9668, 0.649, 0.857], ["O", 0.8252, 0.1984, 0.9636], ["O", 0.2902, 0.1041, 0.9633], ["P", 0.308, 0.2905, 0.9447], ["N", 0.4388, 0.3523, 0.6804], ["P", 0.2424, 0.8734, 0.6185], ["P", 0.3083, 0.5905, 0.6702], ["O", 0.6266, 0.3138, 0.8476], ["P", 0.4307, 0.4452, 0.8381], ["P", 0.4965, 0.2633, 0.8667], ["O", 0.0464, 0.9531, 0.5851], ["O", 0.3778, 0.6923, 0.9648], ["O", 0.3376, 0.6728, 0.873], ["O", 0.8477, 0.6071, 0.812], ["Al", 0.9818, 0.9847, 0.8444], ["P", 0.3933, 0.4008, 0.6551], ["O", 0.9833, 0.3776, 0.6267], ["O", 0.1074, 0.6846, 0.8029], ["O", 0.1305, 0.727, 0.6261], ["O", 0.3668, 0.6871, 0.8241], ["N", 0.8019, 0.6627, 0.5883], ["P", 0.678, 0.6296, 0.902], ["O", 0.1452, 0.9604, 0.9249], ["N", 0.7842, 0.3169, 0.9221], ["O", 0.8741, 0.5609, 0.6284], ["O", 0.8301, 0.3556, 0.8746], ["O", 0.2511, 0.7943, 0.9228], ["P", 0.9942, 0.3549, 0.5979], ["N", 0.5189, 0.5032, 0.5895], ["N", 0.3119, 0.3585, 0.9721], ["O", 0.7968, 0.9428, 0.7638], ["N", 0.6521, 0.8258, 0.9641], ["O", 0.6233, 0.0258, 0.6675], ["P", 0.0553, 0.9637, 0.6163], ["P", 0.5061, 0.8219, 0.9532], ["O", 0.4259, 0.5547, 0.6554], ["O", 0.3703, 0.1366, 0.8534], ["P", 0.353, 0.0021, 0.7862], ["O", 0.5449, 0.1943, 0.6648], ["O", 0.9701, 0.5031, 0.6712], ["P", 0.6248, 0.1385, 0.6851], ["N", 0.6424, 0.7813, 0.5871], ["O", 0.4643, 0.3851, 0.8666], ["O", 0.0314, 0.0013, 0.9647], ["P", 0.6882, 0.8407, 0.7812], ["O", 0.0217, 0.8949, 0.8689], ["O", 0.6746, 0.4991, 0.9101], ["P", 0.0907, 0.7389, 0.7764], ["Al", 0.6107, 0.3306, 0.926], ["N", 0.9372, 0.8298, 0.6303], ["P", 0.1474, 0.975, 0.9557], ["N", 0.6715, 0.3257, 0.9616], ["O", 0.7856, 0.1265, 0.8935], ["O", 0.5498, 0.6301, 0.8925], ["O", 0.8563, 0.3864, 0.8266], ["O", 0.5457, 0.8179, 0.628], ["O", 0.013, 0.4913, 0.5849], ["P", 0.5645, 0.3443, 0.667], ["O", 0.2492, 0.3162, 0.6432], ["O", 0.3382, 0.2509, 0.5931], ["O", 0.5917, 0.3088, 0.5903], ["P", 0.2876, 0.1585, 0.8264], ["P", 0.7589, 0.2894, 0.8473], ["Al", 0.9858, 0.5702, 0.8272], ["P", 0.872, 0.2931, 0.8994], ["O", 0.2305, 0.8722, 0.769], ["N", 0.7071, 0.1308, 0.8458], ["O", 0.2481, 0.4969, 0.6928], ["O", 0.1393, 0.843, 0.9667], ["O", 0.2988, 0.4612, 0.8475], ["N", 0.206, 0.9931, 0.6244], ["O", 0.949, 0.4591, 0.963], ["P", 0.4948, 0.3547, 0.6028], ["O", 0.6886, 0.645, 0.6276], ["O", 0.1869, 0.2299, 0.9274], ["O", 0.4243, 0.9319, 0.8002], ["N", 0.3775, 0.3168, 0.8189], ["O", 0.5602, 0.9602, 0.587], ["O", 0.5069, 0.8133, 0.9233], ["P", 0.179, 0.8538, 0.9079], ["O", 0.7915, 0.697, 0.8797], ["O", 0.9071, 0.8577, 0.8206], ["O", 0.0212, 0.3496, 0.9024], ["O", 0.3802, 0.9169, 0.6324], ["Al", 0.4839, 0.8139, 0.8029], ["N", 0.5048, 0.3721, 0.6347], ["P", 0.6954, 0.7105, 0.9556], ["O", 0.7827, 0.2647, 0.6841], ["Al", 0.4832, 0.8805, 0.6535], ["O", 0.4413, 0.1177, 0.7682], ["O", 0.8559, 0.2276, 0.5876], ["O", 0.8294, 0.7327, 0.9683], ["Al", 0.1832, 0.2491, 0.6127], ["O", 0.5312, 0.7582, 0.7733], ["O", 0.5761, 0.5638, 0.9602], ["P", 0.2795, 0.5958, 0.8467], ["P", 0.5235, 0.8173, 0.5989], ["O", 0.8657, 0.0277, 0.858], ["O", 0.5128, 0.956, 0.9635], ["O", 0.7381, 0.7394, 0.9251], ["P", 0.7425, 0.0444, 0.866], ["O", 0.4471, 0.3197, 0.9342], ["N", 0.1262, 0.3346, 0.5897], ["O", 0.2141, 0.5747, 0.6471], ["O", 0.2621, 0.8682, 0.5876], ["Al", 0.0439, 0.5539, 0.6399], ["P", 0.9943, 0.616, 0.7255], ["P", 0.8621, 0.7393, 0.801], ["O", 0.5292, 0.2312, 0.8935], ["N", 0.2684, 0.0422, 0.8066], ["Al", 0.4943, 0.7576, 0.8905], ["O", 0.5529, 0.5806, 0.8325], ["P", 0.9514, 0.7423, 0.8758], ["P", 0.6557, 0.651, 0.5977], ["N", 0.7147, 0.4529, 0.6755], ["O", 0.0683, 0.738, 0.7083], ["O", 0.4028, 0.7469, 0.676], ["N", 0.0332, 0.621, 0.7553]]}, "definitions": "The barrier for holes is the channel's valence edge less the insulator's, and that for electrons is the insulator's conduction edge less the channel's. By our own rule, the glass's valence edge passes over one filled level for every 20 anions, which in oxides usually puts it 0.2 to 0.7 eV under the highest, and with nitrogen can put it further. Its conduction edge passes over up to as many empty levels that are spread over fewer than ten atoms.", "notes_on_the_results": {"why_null": "Most of this design's stacks have no gap, so charge can cross their interfaces and pin the line-up. The mean barriers are left null, as are those of each stack with no gap."}, "run_times": ["r²SCAN and HSE06 on the channel's crystal (4 atoms): 11 s on 16 vCPUs (Intel Xeon).", "melt, quench and vibrations of the glass with PET-MAD, 6 runs (108 atoms): 1,962 to 2,296 s each on 4 vCPUs (AMD EPYC).", "r²SCAN relaxation of the glass in the DFT code, 6 runs (108 atoms): 320 to 1,311 s each on 16 vCPUs (AMD EPYC, Intel Xeon).", "levels of the glass in the DFT code, once with HSE06 and twice with dielectric-dependent PBE0, 6 runs (108 atoms): 285 to 756 s each on 16 vCPUs (Intel Xeon).", "melt and quench of the insulator on the channel with PET-MAD, 10 runs (300 atoms): 749 to 3,875 s each on 16 vCPUs (AMD EPYC, Intel Xeon).", "r²SCAN relaxation of the stack in the DFT code, 10 runs (390 atoms): 839 to 1,822 s each on 16 vCPUs (Intel Xeon)."]}